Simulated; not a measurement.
{"formula": "ZnSiAs2", "space_group": "I-42d", "property": "quasiparticle band gap", "method": {"name": "G₀W₀ from r²SCAN, without phonons or spin–orbit coupling, but for the values that name the coupling", "program": "dft", "known_error": "In our tests on 44 semiconductors without heavy atoms, none an oxide, G₀W₀ from r²SCAN missed the measured band gap by 0.15 eV on average, and was more often too wide."}, "notes": ["For the gap with spin–orbit coupling, each band edge is moved as the coupling moves it in r²SCAN.", "The DFT code gives the quasiparticle levels, and our own scripts extrapolate them in plane waves and k-points and interpolate them onto a denser mesh of k-points."], "values": {"band_gap_eV": 1.93, "gap_type": "direct", "valence_top_at": "Γ", "conduction_bottom_at": "Γ", "least_direct_gap_eV": 1.93, "numerical_error_eV": 0.06, "quasiparticle_weight_at_valence_top": 0.78, "quasiparticle_weight_at_conduction_bottom": 0.8, "gap_between_the_same_states_in_r²SCAN_eV": 1.43, "gap_between_the_same_states_with_bare_exchange_eV": 6.4, "band_gap_with_spin_orbit_eV": 1.87, "least_direct_gap_with_spin_orbit_eV": 1.87}, "measured": ["The measured band gap is 1.74 eV, a pseudodirect gap, at an unstated temperature, taken here to be of the form with space group I-42d (quoted by Rashkeev et al., arXiv:cond-mat/9809378, 1998).", "A measured gap includes the effects of vibrations and of spin–orbit coupling, which usually narrow it, and an optical one is lower again by the exciton's binding. Where the gap is indirect, a value that isn't said to be direct or indirect may be the lowest direct gap.", "Measured: band gap 1.7 eV.", "Measured: band gap 1.7 eV (chalcopyrite, 300 K, direct).", "Measured: band gap 1.7 eV (chalcopyrite, 298 K).", "Measured: smallest direct gap 2.13 eV (300 K, A transition, electroreflectance)."], "structure": {"cell": {"a": 5.606, "c": 10.926}, "sites": [["Zn", "4a", 0, 0, 0], ["Si", "4b", 0, 0, 0.5], ["As", "8d", 0.2628, 0.25, 0.125]], "relaxed_in": "r²SCAN", "starting_structure": "a calculated one from the Materials Project"}, "ground_state": {"method": "r²SCAN", "program": "dft", "energy_above_hull_meV_per_atom": 0, "band_gap_eV": 1.43, "magnetic_order": "none"}, "notes_on_the_results": {"notes": ["On 108 k-points, with the screening and the empty bands cut off at 100 eV, G₀W₀'s gap is an unconverged 1.71 eV. Extrapolating the mesh, from 32 and 108 points, changes that by +0.01 eV. Extrapolating the basis, by runs with harder PAW files and cutoffs of up to 260 eV on a coarser mesh, and by a remainder that is fitted to higher cutoffs in small cells, changes it by +0.21 eV. The numerical error is about ±0.06 eV, mostly from the basis."]}, "run_times": {"this_property": ["G₀W₀@r²SCAN quasiparticle energies with their ground state, 5 runs (8 atoms): from 24 s (4 k-points, 436 bands, 100 eV screening cutoff) to 5.5 min (4 k-points, 1,688 bands, 260 eV screening cutoff) on 4 vCPUs (AMD EPYC), summing to 11 min.", "G₀W₀@r²SCAN quasiparticle energies with their ground state (8 atoms, 108 k-points, 436 bands, 100 eV screening cutoff): 8.2 min on 16 vCPUs (AMD EPYC).", "r²SCAN single point with band energies, 2 runs (8 atoms, 75 k-points): 5 s (bands at 1 k-point) and 6 s (bands at 21 k-points) on 4 vCPUs (AMD EPYC).", "r²SCAN+SOC single point with band energies (8 atoms, 75 k-points, with a search for the band edges): 44 s on 16 vCPUs (AMD EPYC).", "Together these used 3.1 vCPU-hours."]}}